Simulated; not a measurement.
{"formula": "Ba3AgAs4", "space_group": "Immm", "property": "plasma frequency and Fermi velocity", "method": {"name": "r²SCAN+rVV10", "program": "The DFT code and BoltzTraP2 26.3.1", "known_error": "In our tests on 28 metals, its plasma frequencies missed the measured ones by 13% in the median and were mostly too high, most of all in the magnets Fe and FeSn, at 1.7 and 2.6 times the measured."}, "notes": ["BoltzTraP2 interpolated the bands from 363 irreducible k-points. The sums over the Fermi surface are at 300 K, without spin–orbit coupling. The plasma frequency is Drude's, unscreened. All electrons are taken to have one mean free path λ, which isn't calculated. Correlations that make electrons heavier are left out."], "caution": "Some of these results are doubtful; see the notes after them.", "structure": {"cell": {"a": 4.995, "b": 5.986, "c": 16.822}, "sites": [["Ba", "2a", 0, 0, 0], ["Ba", "4j", 0.5, 0, 0.3083], ["Ag", "2c", 0.5, 0.5, 0], ["As", "8l", 0, 0.2957, 0.38]], "relaxed_in": "r²SCAN+rVV10", "starting_structure": "a calculated one from the Alexandria database"}, "values": {"plasma_frequency_eV": 1.76, "rms_fermi_velocity_1e5_m_per_s": 4.47, "resistivity_times_mean_free_path_1e-16_ohm_m2": 75.4, "lowest_plasma_frequency_eV": 0.59, "highest_plasma_frequency_eV": 2.92, "resistivity_times_mean_free_path_along_best_axis_1e-16_ohm_m2": 27.9, "resistivity_times_mean_free_path_along_worst_axis_1e-16_ohm_m2": 701}, "ground_state": {"method": "r²SCAN+rVV10", "program": "dft", "energy_above_hull_meV_per_atom": 105, "magnetic_order": "none"}, "notes_on_the_results": {"notes": ["The plasma frequency is 2.92 eV along b, 0.65 along a and 0.59 along c, with a root mean square of 1.76. On their own k-mesh, these sums have 0.19 states per eV and atom at the Fermi level.", "The resistivity times λ is 27.9 × 10⁻¹⁶ Ω m² along b, 392 along a and 701 along c, with a harmonic mean of 75.4.", "Its free electrons move almost only along one direction. Such a metal often opens a gap by a Peierls distortion, which needs a larger cell or less symmetry than the relaxation allows."]}, "run_times": {"this_property": ["r²SCAN+rVV10 single point with band energies, 5 runs (8 atoms, 200 k-points): from 7 s (bands at 59 k-points) to 33 s (bands at 320 k-points) on 16 vCPUs, summing to 85 s.", "BoltzTraP2, band interpolation and Boltzmann transport, 3 runs (8 atoms, 3 bands): from 2 s (59 irreducible k-points) to 2 s (363 irreducible k-points) on 4 vCPUs (AMD EPYC), summing to 6 s.", "Together these used 23 vCPU-minutes."]}}